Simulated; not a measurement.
{"material": "amorphous Ta₀.₇Ti₀.₃O₂.₃₅ on 4H-SiC", "family": "amorphous insulators on GaN and silicon carbide", "design": {"channel": "4H-SiC", "host": "Ta", "guest": "Ti", "share": 0.3, "nitrogen": 0}, "what": "one periodic stack of amorphous Ta₀.₇Ti₀.₃O₂.₃₅ and 4H-SiC(0001), with two interfaces", "formula": "Ta20Ti8C120H24O78Si120", "method": "Quenched from the melt with the learned potential PET-MAD, and partly relaxed in r²SCAN with the channel's inner planes held. The barriers use this stack's line-up, HSE06 edges for the channel, and dielectric-dependent PBE0 edges for the vibrating glass. The channel is two mirrored halves, whose backs are capped with hydrogen and face each other across a gap.", "check_against_measurements": {"summary": "Barriers for holes were compared with 18 photoemission values from three groups, mostly of simple oxides on GaN. A change of insulator within one group's values was 0.63 eV off, against 1.03 eV for predicting no change, but among the metal oxides alone it was hardly better than predicting no change. Barriers for electrons failed the same check (1.6 eV off, no better than no change), and oxynitrides, the interface's own dipole and the other properties are unchecked.", "properties": {"barrier for holes": {"bar": "missed, with an error in a change of 0.63 eV, where 0.5 was allowed and predicting no change gives 1.03", "least_change_taken_as_resolved": "0.65 eV"}}, "failed": {"barrier for electrons": "an error in a change of 1.63 eV, against a bar of 0.50 and 1.60 for predicting no change"}}, "known_limit": "Against 12 measured cases on GaN and SiC, ten of this method's conduction edges were within about 0.8 eV, as often high as low. MgO's was about 3 eV too low, and that of an oxide of Al and Ti 1.5 eV too high. So a change in the barrier for electrons between insulators was no better than predicting none.", "caveats": ["By our own rule, a cell is partly crystallised if its cations' strongest Bragg peak is over half a perfect crystal's. Glassy ones have 0.15 to 0.4 of it, and some lie between.", "The hybrid's gaps of these glasses can miss those of real films by about 2 eV either way. Silica's is 9.9 eV against a measured 8.9 (Afanas'ev and Stesmans, 2000), and MgO's barriers on GaN are 2.3 eV for holes and 0.1 for electrons, against a measured 1.2 and 2.8 (Supardan and colleagues, 2019)."], "quench_ps": 13.8, "partly_crystallised": false, "strongest_bragg_peak_of_the_cations": 0.367, "barriers_ev": {"electrons": 0.206, "holes": 1.86}, "r2scan_gap_at_one_k_point_ev": 1.731, "largest_force_left_ev_angstrom": 0.22, "structure_from_learned_potential": {"lattice_angstrom": [[9.228, 5.328, 0.0], [-9.228, 5.328, 0.0], [0.0, 0.0, 45.008]], "sites_fractional": [["Si", 0.0016, 0.5044, 0.6084], ["Si", 0.1651, 0.8361, 0.6088], ["Si", 0.0017, 0.0043, 0.6097], ["Si", 0.164, 0.3328, 0.6098], ["Si", 0.3339, 0.6728, 0.608], ["Si", 0.3338, 0.1726, 0.6099], ["Si", 0.5024, 0.5018, 0.6095], ["Si", 0.6632, 0.8358, 0.6096], ["Si", 0.5013, 0.0039, 0.6086], ["Si", 0.6651, 0.3358, 0.6085], ["Si", 0.8372, 0.6745, 0.6098], ["Si", 0.8314, 0.1713, 0.6091], ["C", 0.1672, 0.6708, 0.5942], ["C", 0.3334, 0.0039, 0.5961], ["C", 0.1668, 0.1692, 0.595], ["C", 0.3332, 0.5024, 0.5965], ["C", 0.4997, 0.8372, 0.5941], ["C", 0.4999, 0.3356, 0.5944], ["C", 0.6676, 0.6703, 0.5958], ["C", 0.8333, 0.0031, 0.5963], ["C", 0.666, 0.17, 0.5944], ["C", 0.8331, 0.5038, 0.5958], ["C", 0.0013, 0.8388, 0.5945], ["C", 0.9998, 0.3359, 0.5952], ["Si", 0.1668, 0.6675, 0.5527], ["Si", 0.3332, 0.0008, 0.5535], ["Si", 0.1667, 0.1668, 0.5532], ["Si", 0.3332, 0.5001, 0.5536], ["Si", 0.5, 0.834, 0.5527], ["Si", 0.4998, 0.3335, 0.553], ["Si", 0.6669, 0.6673, 0.5535], ["Si", 0.8334, 0.0004, 0.5536], ["Si", 0.6664, 0.1671, 0.5528], ["Si", 0.8331, 0.5007, 0.5534], ["Si", 0.0002, 0.8344, 0.553], ["Si", 1.0, 0.3335, 0.5532], ["C", 0.1667, 0.5, 0.5391], ["C", 0.3333, 0.8333, 0.5391], ["C", 0.1667, 1.0, 0.5391], ["C", 0.3333, 0.3333, 0.5391], ["C", 0.5, 0.6667, 0.5391], ["C", 0.5, 0.1667, 0.5391], ["C", 0.6667, 0.5, 0.5391], ["C", 0.8333, 0.8333, 0.5391], ["C", 0.6667, 1.0, 0.5391], ["C", 0.8333, 0.3333, 0.5391], ["C", 0.0, 0.6667, 0.5391], ["C", 0.0, 0.1667, 0.5391], ["Si", 0.1667, 0.5, 0.497], ["Si", 0.3333, 0.8333, 0.497], ["Si", 0.1667, 1.0, 0.497], ["Si", 0.3333, 0.3333, 0.497], ["Si", 0.5, 0.6667, 0.497], ["Si", 0.5, 0.1667, 0.497], ["Si", 0.6667, 0.5, 0.497], ["Si", 0.8333, 0.8333, 0.497], ["Si", 0.6667, 1.0, 0.497], ["Si", 0.8333, 0.3333, 0.497], ["Si", 0.0, 0.6667, 0.497], ["Si", 0.0, 0.1667, 0.497], ["C", 0.1667, 0.6667, 0.483], ["C", 0.3333, 0.0, 0.483], ["C", 0.1667, 0.1667, 0.483], ["C", 0.3333, 0.5, 0.483], ["C", 0.5, 0.8333, 0.483], ["C", 0.5, 0.3333, 0.483], ["C", 0.6667, 0.6667, 0.483], ["C", 0.8333, 0.0, 0.483], ["C", 0.6667, 0.1667, 0.483], ["C", 0.8333, 0.5, 0.483], ["C", 0.0, 0.8333, 0.483], ["C", 0.0, 0.3333, 0.483], ["Si", 0.1667, 0.6667, 0.441], ["Si", 0.3333, 0.0, 0.441], ["Si", 0.1667, 0.1667, 0.441], ["Si", 0.3333, 0.5, 0.441], ["Si", 0.5, 0.8333, 0.441], ["Si", 0.5, 0.3333, 0.441], ["Si", 0.6667, 0.6667, 0.441], ["Si", 0.8333, 0.0, 0.441], ["Si", 0.6667, 0.1667, 0.441], ["Si", 0.8333, 0.5, 0.441], ["Si", 0.0, 0.8333, 0.441], ["Si", 0.0, 0.3333, 0.441], ["C", 1.0, 0.5, 0.4272], ["C", 0.1667, 0.8333, 0.4272], ["C", 0.0, 0.0, 0.4272], ["C", 0.1667, 0.3333, 0.4272], ["C", 0.3333, 0.6667, 0.4272], ["C", 0.3333, 0.1667, 0.4272], ["C", 0.5, 0.5, 0.4272], ["C", 0.6667, 0.8333, 0.4272], ["C", 0.5, 1.0, 0.4272], ["C", 0.6667, 0.3333, 0.4272], ["C", 0.8333, 0.6667, 0.4272], ["C", 0.8333, 0.1667, 0.4272], ["Si", 1.0, 0.5, 0.3851], ["Si", 0.1667, 0.8333, 0.3851], ["Si", 0.0, 0.0, 0.3851], ["Si", 0.1667, 0.3333, 0.3851], ["Si", 0.3333, 0.6667, 0.3851], ["Si", 0.3333, 0.1667, 0.3851], ["Si", 0.5, 0.5, 0.3851], ["Si", 0.6667, 0.8333, 0.3851], ["Si", 0.5, 1.0, 0.3851], ["Si", 0.6667, 0.3333, 0.3851], ["Si", 0.8333, 0.6667, 0.3851], ["Si", 0.8333, 0.1667, 0.3851], ["C", 0.1667, 0.6667, 0.3711], ["C", 0.3333, 0.0, 0.3711], ["C", 0.1667, 0.1667, 0.3711], ["C", 0.3333, 0.5, 0.3711], ["C", 0.5, 0.8333, 0.3711], ["C", 0.5, 0.3333, 0.3711], ["C", 0.6667, 0.6667, 0.3711], ["C", 0.8333, 0.0, 0.3711], ["C", 0.6667, 0.1667, 0.3711], ["C", 0.8333, 0.5, 0.3711], ["C", 0.0, 0.8333, 0.3711], ["C", 0.0, 0.3333, 0.3711], ["H", 0.1667, 0.6667, 0.3473], ["H", 0.3333, 0.0, 0.3473], ["H", 0.1667, 0.1667, 0.3473], ["H", 0.3333, 0.5, 0.3473], ["H", 0.5, 0.8333, 0.3473], ["H", 0.5, 0.3333, 0.3473], ["H", 0.6667, 0.6667, 0.3473], ["H", 0.8333, 0.0, 0.3473], ["H", 0.6667, 0.1667, 0.3473], ["H", 0.8333, 0.5, 0.3473], ["H", 0.0, 0.8333, 0.3473], ["H", 0.0, 0.3333, 0.3473], ["Si", 0.999, 0.5035, 0.9999], ["Si", 0.1635, 0.8309, 0.0001], ["Si", 0.0032, 0.0095, 0.9968], ["Si", 0.1705, 0.3382, 0.0025], ["Si", 0.3346, 0.6661, 0.0016], ["Si", 0.3289, 0.1586, 0.9986], ["Si", 0.4987, 0.4985, 0.0021], ["Si", 0.6609, 0.834, 0.9984], ["Si", 0.5011, 0.9995, 0.0018], ["Si", 0.6669, 0.3358, 0.0011], ["Si", 0.8299, 0.6659, 0.0002], ["Si", 0.8424, 0.1716, 0.9991], ["C", 0.1671, 0.6671, 0.014], ["C", 0.3314, 0.9971, 0.0142], ["C", 0.1683, 0.1683, 0.0138], ["C", 0.3359, 0.5021, 0.0156], ["C", 0.4991, 0.8328, 0.0152], ["C", 0.4959, 0.3288, 0.0137], ["C", 0.6652, 0.6683, 0.0136], ["C", 0.8325, 0.9994, 0.0123], ["C", 0.671, 0.1695, 0.013], ["C", 0.8328, 0.5019, 0.0148], ["C", 0.998, 0.8367, 0.0123], ["C", 0.0028, 0.3388, 0.0145], ["Si", 0.1667, 0.6669, 0.056], ["Si", 0.3326, 0.9994, 0.056], ["Si", 0.1668, 0.1663, 0.0557], ["Si", 0.3338, 0.5004, 0.0569], ["Si", 0.5001, 0.8332, 0.0564], ["Si", 0.4986, 0.3318, 0.0559], ["Si", 0.6668, 0.6677, 0.0558], ["Si", 0.8333, 0.9996, 0.0549], ["Si", 0.6681, 0.1673, 0.0556], ["Si", 0.8334, 0.5004, 0.0562], ["Si", 0.9994, 0.8345, 0.0551], ["Si", 0.0, 0.3342, 0.0561], ["C", 0.1667, 0.5, 0.0698], ["C", 0.3333, 0.8333, 0.0698], ["C", 0.1667, 1.0, 0.0698], ["C", 0.3333, 0.3333, 0.0698], ["C", 0.5, 0.6667, 0.0698], ["C", 0.5, 0.1667, 0.0698], ["C", 0.6667, 0.5, 0.0698], ["C", 0.8333, 0.8333, 0.0698], ["C", 0.6667, 1.0, 0.0698], ["C", 0.8333, 0.3333, 0.0698], ["C", 0.0, 0.6667, 0.0698], ["C", 0.0, 0.1667, 0.0698], ["Si", 0.1667, 0.5, 0.1119], ["Si", 0.3333, 0.8333, 0.1119], ["Si", 0.1667, 1.0, 0.1119], ["Si", 0.3333, 0.3333, 0.1119], ["Si", 0.5, 0.6667, 0.1119], ["Si", 0.5, 0.1667, 0.1119], ["Si", 0.6667, 0.5, 0.1119], ["Si", 0.8333, 0.8333, 0.1119], ["Si", 0.6667, 1.0, 0.1119], ["Si", 0.8333, 0.3333, 0.1119], ["Si", 0.0, 0.6667, 0.1119], ["Si", 0.0, 0.1667, 0.1119], ["C", 0.1667, 0.6667, 0.1259], ["C", 0.3333, 0.0, 0.1259], ["C", 0.1667, 0.1667, 0.1259], ["C", 0.3333, 0.5, 0.1259], ["C", 0.5, 0.8333, 0.1259], ["C", 0.5, 0.3333, 0.1259], ["C", 0.6667, 0.6667, 0.1259], ["C", 0.8333, 0.0, 0.1259], ["C", 0.6667, 0.1667, 0.1259], ["C", 0.8333, 0.5, 0.1259], ["C", 0.0, 0.8333, 0.1259], ["C", 0.0, 0.3333, 0.1259], ["Si", 0.1667, 0.6667, 0.1678], ["Si", 0.3333, 0.0, 0.1678], ["Si", 0.1667, 0.1667, 0.1678], ["Si", 0.3333, 0.5, 0.1678], ["Si", 0.5, 0.8333, 0.1678], ["Si", 0.5, 0.3333, 0.1678], ["Si", 0.6667, 0.6667, 0.1678], ["Si", 0.8333, 0.0, 0.1678], ["Si", 0.6667, 0.1667, 0.1678], ["Si", 0.8333, 0.5, 0.1678], ["Si", 0.0, 0.8333, 0.1678], ["Si", 0.0, 0.3333, 0.1678], ["C", 1.0, 0.5, 0.1817], ["C", 0.1667, 0.8333, 0.1817], ["C", 0.0, 0.0, 0.1817], ["C", 0.1667, 0.3333, 0.1817], ["C", 0.3333, 0.6667, 0.1817], ["C", 0.3333, 0.1667, 0.1817], ["C", 0.5, 0.5, 0.1817], ["C", 0.6667, 0.8333, 0.1817], ["C", 0.5, 1.0, 0.1817], ["C", 0.6667, 0.3333, 0.1817], ["C", 0.8333, 0.6667, 0.1817], ["C", 0.8333, 0.1667, 0.1817], ["Si", 1.0, 0.5, 0.2238], ["Si", 0.1667, 0.8333, 0.2238], ["Si", 0.0, 0.0, 0.2238], ["Si", 0.1667, 0.3333, 0.2238], ["Si", 0.3333, 0.6667, 0.2238], ["Si", 0.3333, 0.1667, 0.2238], ["Si", 0.5, 0.5, 0.2238], ["Si", 0.6667, 0.8333, 0.2238], ["Si", 0.5, 1.0, 0.2238], ["Si", 0.6667, 0.3333, 0.2238], ["Si", 0.8333, 0.6667, 0.2238], ["Si", 0.8333, 0.1667, 0.2238], ["C", 0.1667, 0.6667, 0.2378], ["C", 0.3333, 0.0, 0.2378], ["C", 0.1667, 0.1667, 0.2378], ["C", 0.3333, 0.5, 0.2378], ["C", 0.5, 0.8333, 0.2378], ["C", 0.5, 0.3333, 0.2378], ["C", 0.6667, 0.6667, 0.2378], ["C", 0.8333, 0.0, 0.2378], ["C", 0.6667, 0.1667, 0.2378], ["C", 0.8333, 0.5, 0.2378], ["C", 0.0, 0.8333, 0.2378], ["C", 0.0, 0.3333, 0.2378], ["H", 0.1667, 0.6667, 0.2616], ["H", 0.3333, 0.0, 0.2616], ["H", 0.1667, 0.1667, 0.2616], ["H", 0.3333, 0.5, 0.2616], ["H", 0.5, 0.8333, 0.2616], ["H", 0.5, 0.3333, 0.2616], ["H", 0.6667, 0.6667, 0.2616], ["H", 0.8333, 0.0, 0.2616], ["H", 0.6667, 0.1667, 0.2616], ["H", 0.8333, 0.5, 0.2616], ["H", 0.0, 0.8333, 0.2616], ["H", 0.0, 0.3333, 0.2616], ["O", 0.1363, 0.8432, 0.8077], ["O", 0.1449, 0.819, 0.9635], ["O", 0.527, 0.2256, 0.7909], ["O", 0.1501, 0.4261, 0.9167], ["Ta", 0.6919, 0.1947, 0.675], ["Ta", 0.1924, 0.5657, 0.8776], ["O", 0.6294, 0.8287, 0.9623], ["Ta", 0.6511, 0.6723, 0.7169], ["O", 0.8583, 0.2741, 0.7571], ["O", 0.6401, 0.0158, 0.6945], ["O", 0.7841, 0.0517, 0.8517], ["Ta", 0.1343, 0.1916, 0.6796], ["O", 0.6294, 0.969, 0.9096], ["O", 0.497, 0.493, 0.808], ["O", 0.1013, 0.6296, 0.9075], ["O", 0.8169, 0.1814, 0.645], ["O", 0.298, 0.1006, 0.8954], ["O", 0.2387, 0.1281, 0.8258], ["O", 0.3684, 0.6353, 0.8042], ["O", 0.3383, 0.1895, 0.6461], ["Ti", 0.1596, 0.6531, 0.6689], ["Ti", 0.9779, 0.368, 0.7267], ["O", 0.3409, 0.5105, 0.8628], ["O", 0.7298, 0.8224, 0.7474], ["O", 0.653, 0.3248, 0.6454], ["O", 0.8974, 0.6026, 0.8525], ["O", 0.5122, 0.0059, 0.6453], ["O", 0.3416, 0.9026, 0.922], ["O", 0.8035, 0.457, 0.792], ["O", 0.9689, 0.8891, 0.8536], ["Ta", 0.4117, 0.2838, 0.8098], ["O", 0.8381, 0.78, 0.6994], ["O", 0.9603, 0.9869, 0.7924], ["Ta", 0.0331, 0.2188, 0.9341], ["O", 0.8121, 0.6452, 0.9636], ["O", 0.5073, 0.5619, 0.7485], ["O", 0.9952, 0.5238, 0.9639], ["O", 0.0701, 0.7278, 0.6966], ["O", 0.879, 0.2088, 0.9101], ["Ta", 0.3494, 0.4993, 0.7725], ["O", 0.276, 0.2986, 0.9208], ["O", 0.6593, 0.8097, 0.8099], ["O", 0.6672, 0.6353, 0.8578], ["O", 0.5093, 0.4869, 0.6453], ["O", 0.0131, 0.0075, 0.6466], ["O", 0.3149, 0.1214, 0.9625], ["O", 0.4973, 0.4968, 0.965], ["O", 0.2853, 0.3024, 0.7805], ["O", 0.3218, 0.3111, 0.6953], ["O", 0.0274, 0.4316, 0.8588], ["O", 0.1534, 0.8266, 0.6453], ["Ta", 0.2238, 0.9794, 0.9297], ["O", 0.4685, 0.3232, 0.8521], ["O", 0.62, 0.4928, 0.7013], ["Ti", 0.6195, 0.9551, 0.8267], ["O", 0.3347, 0.6936, 0.6447], ["O", 0.1503, 0.3124, 0.6458], ["Ta", 0.0007, 0.834, 0.675], ["O", 0.6384, 0.8341, 0.6451], ["Ti", 0.7771, 0.9289, 0.7798], ["Ta", 0.2623, 0.7656, 0.8055], ["O", 0.5027, 0.9886, 0.9661], ["Ta", 0.4908, 0.3427, 0.6746], ["O", 0.1396, 0.5279, 0.6975], ["Ta", 0.5062, 0.6353, 0.8391], ["Ti", 0.1778, 0.6658, 0.7304], ["O", 0.7782, 0.8313, 0.8993], ["O", 0.2068, 0.4964, 0.7491], ["Ta", 0.5027, 0.8496, 0.6733], ["O", 0.1873, 0.3582, 0.9663], ["O", 0.5324, 0.2055, 0.6925], ["Ta", 0.9206, 0.4779, 0.8268], ["O", 0.5314, 0.8057, 0.8556], ["O", 0.0017, 0.5491, 0.7414], ["O", 0.662, 0.3552, 0.9651], ["O", 0.3884, 0.6717, 0.9119], ["O", 0.8344, 0.3282, 0.699], ["O", 0.5282, 0.7091, 0.696], ["O", 0.5742, 0.3121, 0.9123], ["Ti", 0.7262, 0.2631, 0.7864], ["O", 0.8174, 0.5803, 0.9111], ["Ti", 0.0722, 0.9621, 0.8191], ["Ta", 0.4899, 0.8548, 0.9362], ["O", 0.0124, 0.0837, 0.9043], ["Ta", 0.6541, 0.4865, 0.9378], ["Ti", 0.004, 0.6557, 0.9352], ["O", 0.1134, 0.0148, 0.6954], ["Ta", 0.3399, 0.501, 0.9351], ["O", 0.6992, 0.0458, 0.7888], ["O", 0.2419, 0.7127, 0.8512], ["O", 0.3433, 0.6568, 0.9649], ["O", 0.5136, 0.5101, 0.9121], ["O", 0.7896, 0.2693, 0.8243], ["O", 0.032, 0.2325, 0.7067], ["Ta", 0.8495, 0.7278, 0.8772], ["O", 0.09, 0.5681, 0.8052], ["O", 0.4411, 0.9326, 0.8177], ["O", 0.8596, 0.6994, 0.6454], ["O", 0.0193, 0.52, 0.6443], ["Ta", 0.4179, 0.3018, 0.8923], ["O", 0.28, 0.7762, 0.7636], ["O", 0.042, 0.8369, 0.9138], ["Ta", 0.8147, 0.0262, 0.8909], ["O", 0.885, 0.19, 0.9642], ["O", 0.3332, 0.7973, 0.6956], ["O", 0.0271, 0.047, 0.9611]]}, "structure_after_r2scan": {"lattice_angstrom": [[9.228, 5.328, 0.0], [-9.228, 5.328, 0.0], [0.0, 0.0, 45.008]], "sites_fractional": [["Si", 0.0006, 0.5005, 0.6079], ["Si", 0.1651, 0.8325, 0.6082], ["Si", 0.0012, 0.0011, 0.6088], ["Si", 0.1628, 0.3292, 0.609], ["Si", 0.3322, 0.6689, 0.6077], ["Si", 0.3319, 0.1694, 0.6092], ["Si", 0.5011, 0.4985, 0.6086], ["Si", 0.6619, 0.8313, 0.609], ["Si", 0.4997, 0.9996, 0.6085], ["Si", 0.6636, 0.3318, 0.6079], ["Si", 0.8359, 0.6715, 0.609], ["Si", 0.8299, 0.1679, 0.6087], ["C", 0.1662, 0.6674, 0.5939], ["C", 0.333, 0.0012, 0.596], ["C", 0.1658, 0.1663, 0.5943], ["C", 0.332, 0.4997, 0.5962], ["C", 0.4985, 0.8338, 0.5941], ["C", 0.4988, 0.3325, 0.5941], ["C", 0.6666, 0.6673, 0.5953], ["C", 0.8319, 0.9998, 0.5963], ["C", 0.6643, 0.1662, 0.5942], ["C", 0.832, 0.5006, 0.5957], ["C", 0.001, 0.8357, 0.5942], ["C", 0.9984, 0.3325, 0.5949], ["Si", 0.1667, 0.6669, 0.5526], ["Si", 0.3333, 0.0004, 0.5534], ["Si", 0.1665, 0.1663, 0.5529], ["Si", 0.3329, 0.4997, 0.5534], ["Si", 0.4997, 0.8335, 0.5527], ["Si", 0.4996, 0.3329, 0.5527], ["Si", 0.6668, 0.6668, 0.5533], ["Si", 0.8331, 0.9998, 0.5535], ["Si", 0.666, 0.1664, 0.5527], ["Si", 0.8329, 0.5001, 0.5533], ["Si", 0.0003, 0.8339, 0.5528], ["Si", 0.9997, 0.3329, 0.553], ["C", 0.1667, 0.5, 0.5391], ["C", 0.3333, 0.8333, 0.5391], ["C", 0.1667, 1.0, 0.5391], ["C", 0.3333, 0.3333, 0.5391], ["C", 0.5, 0.6667, 0.5391], ["C", 0.5, 0.1667, 0.5391], ["C", 0.6667, 0.5, 0.5391], ["C", 0.8333, 0.8333, 0.5391], ["C", 0.6667, 1.0, 0.5391], ["C", 0.8333, 0.3333, 0.5391], ["C", 0.0, 0.6667, 0.5391], ["C", 0.0, 0.1667, 0.5391], ["Si", 0.1667, 0.5, 0.497], ["Si", 0.3333, 0.8333, 0.497], ["Si", 0.1667, 1.0, 0.497], ["Si", 0.3333, 0.3333, 0.497], ["Si", 0.5, 0.6667, 0.497], ["Si", 0.5, 0.1667, 0.497], ["Si", 0.6667, 0.5, 0.497], ["Si", 0.8333, 0.8333, 0.497], ["Si", 0.6667, 1.0, 0.497], ["Si", 0.8333, 0.3333, 0.497], ["Si", 0.0, 0.6667, 0.497], ["Si", 0.0, 0.1667, 0.497], ["C", 0.1667, 0.6667, 0.483], ["C", 0.3333, 0.0, 0.483], ["C", 0.1667, 0.1667, 0.483], ["C", 0.3333, 0.5, 0.483], ["C", 0.5, 0.8333, 0.483], ["C", 0.5, 0.3333, 0.483], ["C", 0.6667, 0.6667, 0.483], ["C", 0.8333, 0.0, 0.483], ["C", 0.6667, 0.1667, 0.483], ["C", 0.8333, 0.5, 0.483], ["C", 0.0, 0.8333, 0.483], ["C", 0.0, 0.3333, 0.483], ["Si", 0.1667, 0.6667, 0.441], ["Si", 0.3333, 0.0, 0.441], ["Si", 0.1667, 0.1667, 0.441], ["Si", 0.3333, 0.5, 0.441], ["Si", 0.5, 0.8333, 0.441], ["Si", 0.5, 0.3333, 0.441], ["Si", 0.6667, 0.6667, 0.441], ["Si", 0.8333, 0.0, 0.441], ["Si", 0.6667, 0.1667, 0.441], ["Si", 0.8333, 0.5, 0.441], ["Si", 0.0, 0.8333, 0.441], ["Si", 0.0, 0.3333, 0.441], ["C", 1.0, 0.5, 0.4272], ["C", 0.1667, 0.8333, 0.4272], ["C", 0.0, 0.0, 0.4272], ["C", 0.1667, 0.3333, 0.4272], ["C", 0.3333, 0.6667, 0.4272], ["C", 0.3333, 0.1667, 0.4272], ["C", 0.5, 0.5, 0.4272], ["C", 0.6667, 0.8333, 0.4272], ["C", 0.5, 1.0, 0.4272], ["C", 0.6667, 0.3333, 0.4272], ["C", 0.8333, 0.6667, 0.4272], ["C", 0.8333, 0.1667, 0.4272], ["Si", 1.0, 0.5, 0.3851], ["Si", 0.1667, 0.8333, 0.3851], ["Si", 0.0, 0.0, 0.3851], ["Si", 0.1667, 0.3333, 0.3851], ["Si", 0.3333, 0.6667, 0.3851], ["Si", 0.3333, 0.1667, 0.3851], ["Si", 0.5, 0.5, 0.3851], ["Si", 0.6667, 0.8333, 0.3851], ["Si", 0.5, 1.0, 0.3851], ["Si", 0.6667, 0.3333, 0.3851], ["Si", 0.8333, 0.6667, 0.3851], ["Si", 0.8333, 0.1667, 0.3851], ["C", 0.1667, 0.6667, 0.3711], ["C", 0.3333, 0.0, 0.3711], ["C", 0.1667, 0.1667, 0.3711], ["C", 0.3333, 0.5, 0.3711], ["C", 0.5, 0.8333, 0.3711], ["C", 0.5, 0.3333, 0.3711], ["C", 0.6667, 0.6667, 0.3711], ["C", 0.8333, 0.0, 0.3711], ["C", 0.6667, 0.1667, 0.3711], ["C", 0.8333, 0.5, 0.3711], ["C", 0.0, 0.8333, 0.3711], ["C", 0.0, 0.3333, 0.3711], ["H", 0.1667, 0.6667, 0.3473], ["H", 0.3333, 0.0, 0.3473], ["H", 0.1667, 0.1667, 0.3473], ["H", 0.3333, 0.5, 0.3473], ["H", 0.5, 0.8333, 0.3473], ["H", 0.5, 0.3333, 0.3473], ["H", 0.6667, 0.6667, 0.3473], ["H", 0.8333, 0.0, 0.3473], ["H", 0.6667, 0.1667, 0.3473], ["H", 0.8333, 0.5, 0.3473], ["H", 0.0, 0.8333, 0.3473], ["H", 0.0, 0.3333, 0.3473], ["Si", 0.9999, 0.5013, 0.0005], ["Si", 0.1646, 0.8305, 0.0003], ["Si", 0.0022, 0.0072, 0.9977], ["Si", 0.1712, 0.3355, 0.0027], ["Si", 0.3353, 0.6646, 0.0013], ["Si", 0.3293, 0.1567, 0.9983], ["Si", 0.4999, 0.4966, 0.0024], ["Si", 0.6616, 0.8321, 0.9987], ["Si", 0.5017, 0.9978, 0.0013], ["Si", 0.6665, 0.3336, 0.001], ["Si", 0.8317, 0.6647, 0.0002], ["Si", 0.8418, 0.17, 0.9994], ["C", 0.168, 0.6662, 0.0139], ["C", 0.3328, 0.996, 0.0139], ["C", 0.1688, 0.1662, 0.014], ["C", 0.3365, 0.5007, 0.0155], ["C", 0.4994, 0.8315, 0.0151], ["C", 0.4961, 0.3269, 0.0138], ["C", 0.6666, 0.6669, 0.0135], ["C", 0.8319, 0.998, 0.0126], ["C", 0.6706, 0.1678, 0.0129], ["C", 0.8331, 0.4998, 0.0147], ["C", 0.9988, 0.8353, 0.0125], ["C", 0.0035, 0.3369, 0.0146], ["Si", 0.1671, 0.6667, 0.056], ["Si", 0.3329, 0.9992, 0.0559], ["Si", 0.1672, 0.166, 0.0558], ["Si", 0.3339, 0.5003, 0.0569], ["Si", 0.4999, 0.8329, 0.0564], ["Si", 0.4983, 0.3312, 0.0559], ["Si", 0.667, 0.6674, 0.0558], ["Si", 0.8329, 0.9992, 0.0551], ["Si", 0.6679, 0.1669, 0.0556], ["Si", 0.8334, 0.4999, 0.0562], ["Si", 0.9994, 0.8341, 0.0553], ["Si", 0.0002, 0.334, 0.0562], ["C", 0.1667, 0.5, 0.0698], ["C", 0.3333, 0.8333, 0.0698], ["C", 0.1667, 1.0, 0.0698], ["C", 0.3333, 0.3333, 0.0698], ["C", 0.5, 0.6667, 0.0698], ["C", 0.5, 0.1667, 0.0698], ["C", 0.6667, 0.5, 0.0698], ["C", 0.8333, 0.8333, 0.0698], ["C", 0.6667, 1.0, 0.0698], ["C", 0.8333, 0.3333, 0.0698], ["C", 0.0, 0.6667, 0.0698], ["C", 0.0, 0.1667, 0.0698], ["Si", 0.1667, 0.5, 0.1119], ["Si", 0.3333, 0.8333, 0.1119], ["Si", 0.1667, 1.0, 0.1119], ["Si", 0.3333, 0.3333, 0.1119], ["Si", 0.5, 0.6667, 0.1119], ["Si", 0.5, 0.1667, 0.1119], ["Si", 0.6667, 0.5, 0.1119], ["Si", 0.8333, 0.8333, 0.1119], ["Si", 0.6667, 1.0, 0.1119], ["Si", 0.8333, 0.3333, 0.1119], ["Si", 0.0, 0.6667, 0.1119], ["Si", 0.0, 0.1667, 0.1119], ["C", 0.1667, 0.6667, 0.1259], ["C", 0.3333, 0.0, 0.1259], ["C", 0.1667, 0.1667, 0.1259], ["C", 0.3333, 0.5, 0.1259], ["C", 0.5, 0.8333, 0.1259], ["C", 0.5, 0.3333, 0.1259], ["C", 0.6667, 0.6667, 0.1259], ["C", 0.8333, 0.0, 0.1259], ["C", 0.6667, 0.1667, 0.1259], ["C", 0.8333, 0.5, 0.1259], ["C", 0.0, 0.8333, 0.1259], ["C", 0.0, 0.3333, 0.1259], ["Si", 0.1667, 0.6667, 0.1678], ["Si", 0.3333, 0.0, 0.1678], ["Si", 0.1667, 0.1667, 0.1678], ["Si", 0.3333, 0.5, 0.1678], ["Si", 0.5, 0.8333, 0.1678], ["Si", 0.5, 0.3333, 0.1678], ["Si", 0.6667, 0.6667, 0.1678], ["Si", 0.8333, 0.0, 0.1678], ["Si", 0.6667, 0.1667, 0.1678], ["Si", 0.8333, 0.5, 0.1678], ["Si", 0.0, 0.8333, 0.1678], ["Si", 0.0, 0.3333, 0.1678], ["C", 1.0, 0.5, 0.1817], ["C", 0.1667, 0.8333, 0.1817], ["C", 0.0, 0.0, 0.1817], ["C", 0.1667, 0.3333, 0.1817], ["C", 0.3333, 0.6667, 0.1817], ["C", 0.3333, 0.1667, 0.1817], ["C", 0.5, 0.5, 0.1817], ["C", 0.6667, 0.8333, 0.1817], ["C", 0.5, 1.0, 0.1817], ["C", 0.6667, 0.3333, 0.1817], ["C", 0.8333, 0.6667, 0.1817], ["C", 0.8333, 0.1667, 0.1817], ["Si", 1.0, 0.5, 0.2238], ["Si", 0.1667, 0.8333, 0.2238], ["Si", 0.0, 0.0, 0.2238], ["Si", 0.1667, 0.3333, 0.2238], ["Si", 0.3333, 0.6667, 0.2238], ["Si", 0.3333, 0.1667, 0.2238], ["Si", 0.5, 0.5, 0.2238], ["Si", 0.6667, 0.8333, 0.2238], ["Si", 0.5, 1.0, 0.2238], ["Si", 0.6667, 0.3333, 0.2238], ["Si", 0.8333, 0.6667, 0.2238], ["Si", 0.8333, 0.1667, 0.2238], ["C", 0.1667, 0.6667, 0.2378], ["C", 0.3333, 0.0, 0.2378], ["C", 0.1667, 0.1667, 0.2378], ["C", 0.3333, 0.5, 0.2378], ["C", 0.5, 0.8333, 0.2378], ["C", 0.5, 0.3333, 0.2378], ["C", 0.6667, 0.6667, 0.2378], ["C", 0.8333, 0.0, 0.2378], ["C", 0.6667, 0.1667, 0.2378], ["C", 0.8333, 0.5, 0.2378], ["C", 0.0, 0.8333, 0.2378], ["C", 0.0, 0.3333, 0.2378], ["H", 0.1667, 0.6667, 0.2616], ["H", 0.3333, 0.0, 0.2616], ["H", 0.1667, 0.1667, 0.2616], ["H", 0.3333, 0.5, 0.2616], ["H", 0.5, 0.8333, 0.2616], ["H", 0.5, 0.3333, 0.2616], ["H", 0.6667, 0.6667, 0.2616], ["H", 0.8333, 0.0, 0.2616], ["H", 0.6667, 0.1667, 0.2616], ["H", 0.8333, 0.5, 0.2616], ["H", 0.0, 0.8333, 0.2616], ["H", 0.0, 0.3333, 0.2616], ["O", 0.1539, 0.7944, 0.8067], ["O", 0.1469, 0.8196, 0.9634], ["O", 0.5669, 0.1909, 0.7909], ["O", 0.15, 0.4147, 0.9177], ["Ta", 0.6805, 0.1785, 0.674], ["Ta", 0.1914, 0.5644, 0.8834], ["O", 0.6316, 0.824, 0.9625], ["Ta", 0.6686, 0.672, 0.7159], ["O", 0.8684, 0.2461, 0.7536], ["O", 0.6325, 0.0017, 0.694], ["O", 0.7968, 0.0302, 0.8526], ["Ta", 0.1448, 0.1804, 0.6768], ["O", 0.6282, 0.9398, 0.9092], ["O", 0.5375, 0.459, 0.8089], ["O", 0.095, 0.6272, 0.9078], ["O", 0.8117, 0.1737, 0.6446], ["O", 0.3022, 0.102, 0.8942], ["O", 0.2655, 0.0875, 0.8197], ["O", 0.4032, 0.5984, 0.8049], ["O", 0.3322, 0.1859, 0.6456], ["Ti", 0.1508, 0.634, 0.6703], ["Ti", 0.9769, 0.3429, 0.7207], ["O", 0.3837, 0.4477, 0.8636], ["O", 0.7254, 0.8302, 0.745], ["O", 0.6471, 0.315, 0.6447], ["O", 0.9344, 0.5891, 0.8537], ["O", 0.5096, 0.9961, 0.6456], ["O", 0.3462, 0.8987, 0.921], ["O", 0.8391, 0.4402, 0.793], ["O", 0.9948, 0.8698, 0.8503], ["Ta", 0.4474, 0.2457, 0.8089], ["O", 0.8499, 0.7874, 0.6995], ["O", 0.9876, 0.9424, 0.7869], ["Ta", 0.029, 0.2082, 0.9351], ["O", 0.8228, 0.6469, 0.9633], ["O", 0.5908, 0.5533, 0.752], ["O", 0.9982, 0.5221, 0.9642], ["O", 0.046, 0.6945, 0.6932], ["O", 0.8746, 0.1883, 0.9103], ["Ta", 0.4198, 0.4802, 0.7726], ["O", 0.2877, 0.2971, 0.9202], ["O", 0.6889, 0.7799, 0.8093], ["O", 0.6983, 0.6062, 0.8579], ["O", 0.5077, 0.4834, 0.6444], ["O", 0.0155, 0.0035, 0.6456], ["O", 0.3155, 0.1197, 0.962], ["O", 0.4999, 0.492, 0.9654], ["O", 0.342, 0.2799, 0.7766], ["O", 0.327, 0.3097, 0.6944], ["O", 0.0513, 0.4148, 0.8621], ["O", 0.1564, 0.8212, 0.6448], ["Ta", 0.2333, 0.9832, 0.928], ["O", 0.4908, 0.2734, 0.8511], ["O", 0.6341, 0.4955, 0.6974], ["Ti", 0.641, 0.9164, 0.827], ["O", 0.3326, 0.689, 0.6446], ["O", 0.1502, 0.3059, 0.645], ["Ta", 0.0065, 0.8254, 0.6732], ["O", 0.6349, 0.8235, 0.645], ["Ti", 0.8018, 0.9051, 0.7795], ["Ta", 0.29, 0.7292, 0.8055], ["O", 0.5046, 0.9848, 0.9654], ["Ta", 0.4954, 0.3423, 0.6735], ["O", 0.1454, 0.4979, 0.6952], ["Ta", 0.5317, 0.5957, 0.8398], ["Ti", 0.2392, 0.6244, 0.7314], ["O", 0.7974, 0.8151, 0.896], ["O", 0.3067, 0.5022, 0.7443], ["Ta", 0.4999, 0.8318, 0.6729], ["O", 0.1898, 0.3505, 0.9664], ["O", 0.5267, 0.197, 0.6915], ["Ta", 0.958, 0.461, 0.8269], ["O", 0.5523, 0.7641, 0.8559], ["O", 0.0591, 0.518, 0.7433], ["O", 0.6617, 0.3501, 0.9649], ["O", 0.3827, 0.6545, 0.911], ["O", 0.8284, 0.3195, 0.6974], ["O", 0.5302, 0.6974, 0.6971], ["O", 0.5815, 0.3184, 0.9102], ["Ti", 0.768, 0.2443, 0.7864], ["O", 0.8279, 0.572, 0.9123], ["Ti", 0.096, 0.9234, 0.815], ["Ta", 0.4877, 0.8437, 0.937], ["O", 0.0195, 0.0746, 0.9058], ["Ta", 0.6574, 0.4807, 0.937], ["Ti", 0.0016, 0.6578, 0.9384], ["O", 0.1315, 0.0063, 0.6926], ["Ta", 0.3451, 0.487, 0.9356], ["O", 0.7387, 0.0269, 0.7919], ["O", 0.2691, 0.6888, 0.8519], ["O", 0.3466, 0.6554, 0.9644], ["O", 0.524, 0.5151, 0.9131], ["O", 0.8493, 0.2572, 0.8232], ["O", 0.03, 0.2105, 0.7037], ["Ta", 0.8833, 0.7152, 0.876], ["O", 0.1278, 0.5279, 0.8056], ["O", 0.4677, 0.8984, 0.8175], ["O", 0.8573, 0.6969, 0.6447], ["O", 0.0172, 0.5112, 0.6438], ["Ta", 0.426, 0.307, 0.888], ["O", 0.3202, 0.7483, 0.7645], ["O", 0.0517, 0.8342, 0.9128], ["Ta", 0.8183, 0.0031, 0.8918], ["O", 0.883, 0.1891, 0.9644], ["O", 0.3276, 0.7688, 0.6975], ["O", 0.0205, 0.0415, 0.9619]]}, "definitions": "The barrier for holes is the channel's valence edge less the insulator's, and that for electrons is the insulator's conduction edge less the channel's. By our own rule, the glass's valence edge passes over one filled level for every 20 anions, which in oxides usually puts it 0.2 to 0.7 eV under the highest, and with nitrogen can put it further. Its conduction edge passes over up to as many empty levels that are spread over fewer than ten atoms.", "run_times": ["r²SCAN and HSE06 on the channel's crystal (8 atoms): 8 s on 16 vCPUs (Intel Xeon).", "melt, quench and vibrations of the glass with PET-MAD, 6 runs (97 atoms): 1,392 to 2,177 s each on 4 vCPUs (AMD EPYC).", "r²SCAN relaxation of the glass in the DFT code, 6 runs (97 atoms): 193 to 1,051 s each on 16 vCPUs (AMD EPYC, Intel Xeon).", "levels of the glass in the DFT code, once with HSE06 and twice with dielectric-dependent PBE0, 6 runs (97 atoms): 262 to 552 s each on 16 vCPUs (AMD EPYC, Intel Xeon).", "melt and quench of the insulator on the channel with PET-MAD, 10 runs (274 atoms): 732 to 4,322 s each on 16 vCPUs (AMD EPYC, Intel Xeon).", "r²SCAN relaxation of the stack in the DFT code, 10 runs (370 atoms): 212 to 464 s each on 16 vCPUs (AMD EPYC)."]}